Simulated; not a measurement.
{"formula": "CeCmBr6", "space_group": "Amm2", "property": "relaxed structure and formation energy", "method": {"name": "r²SCAN+rVV10", "program": "dft", "known_error": "On compounds of Pa to Cm in our tests, with or without rVV10, it missed over 50 measured formation enthalpies by 0.07 to 0.08 eV per atom and 147 volumes by 2.2% on average."}, "notes": ["DFT took every step of the relaxation. No distortion of lower symmetry was looked for, except any that an order of spins or orbitals brings, so the crystal may be unstable against one.", "The hull is built from a list of measured and predicted phases of these elements, in the same method. Most of those were relaxed by a learned potential and then loosely by DFT, which in a few left the potential's cell as it was.", "In our tests the cohesive energies of Th to Cm missed by up to 1 eV per atom.", "The density takes Cm's mass number as 247.", "A label such as Br1 counts that element's sites, in the structure's order.", "Our list of phases has no other structure of this formula, so none was compared.", "Nearly all the compounds of Cm from which the hull is built are copies of like elements' compounds, so a missing competing phase is likelier than usual.", "r²SCAN leaves the 4f electron of trivalent Ce at the Fermi level, which can make an insulator a metal. A partly filled 4f shell has several states in r²SCAN, and a calculation can end in one that is up to 0.1 eV per atom above the lowest.", "Curium has no stable isotope, so this crystal is radioactive.", "Its gap is called direct or indirect in the zone of the magnetic cell, which is twice as large as the crystal's primitive cell and folds its bands.", "r²SCAN+rVV10 can choose the wrong magnetic order, or give one to a crystal that really has none.", "The moment on Ce is the spin alone, without the orbital moment, which opposes the spin and is usually larger."], "caution": "Some of these results are doubtful; see the notes after them.", "values": {"formation_energy_eV_per_atom": -2.115, "energy_above_hull_meV_per_atom": 6, "cohesive_energy_eV_per_atom": 4.29, "band_gap_eV": 1.02, "gap_is_direct": false, "least_direct_gap_eV": 1.03, "density_g_per_cm3": 6.04, "volume_Å3_per_atom": 29.76, "magnetic_order": "antiferromagnetic", "kind_of_order_is_decided_in_this_method": false, "net_moment_μB_per_formula_unit": 0.0, "dimensions_of_bonding": 2, "is_polar": true, "nearest_neighbours_Å": {"Cm–Br": 2.89, "Ce–Br": 2.92}, "neighbours": {"Ce": "8 Br (2 at 2.92, 4 at 3.04 and 2 at 3.15 Å)", "Cm": "8 Br (2 at 2.89, 4 at 3.01 and 2 at 3.12 Å)", "Br1": "2 Ce at 2.92 Å (90° apart)", "Br2": "2 Cm at 2.89 Å (91° apart)", "Br3": "2 Ce at 3.04 Å and 1 Cm at 3.12 Å", "Br4": "2 Cm at 3.01 Å and 1 Ce at 3.15 Å"}, "lowest_mixture_of_other_formulas": [{"formula": "CeBr3", "space_group": "P6_3/m", "share_of_atoms": 0.5, "formation_energy_eV_per_atom": -2.185, "structure_is_from": "the Materials Project"}, {"formula": "CmBr3", "space_group": "Cmcm", "share_of_atoms": 0.5, "formation_energy_eV_per_atom": -2.057, "structure_is_by_analogy": true}], "energy_above_that_mixture_meV_per_atom": 6}, "structure": {"cell": {"a": 9.154, "b": 4.118, "c": 12.629}, "sites": [["Ce", "2a", 0, 0, 0], ["Cm", "2b", 0.5, 0, 0.4849], ["Br", "2a", 0, 0, 0.6644], ["Br", "2b", 0.5, 0, 0.8247], ["Br", "4c", 0.1874, 0, 0.3865], ["Br", "4c", 0.3171, 0, 0.0971]], "relaxed_in": "r²SCAN+rVV10", "before_relaxation": {"source": "a guess, made by putting other elements into another crystal's structure, with its cell estimated from like compounds, by learned potentials and a fit to DFT's volumes", "space_group": "Amm2", "cell": {"a": 9.275, "b": 4.14, "c": 13.51}, "sites": [["Ce", "2a", 0, 0, 0], ["Cm", "2b", 0.5, 0, 0.491], ["Br", "2a", 0, 0, 0.6503], ["Br", "2b", 0.5, 0, 0.8421], ["Br", "4c", 0.1845, 0, 0.3956], ["Br", "4c", 0.3176, 0, 0.0913]]}}, "notes_on_the_results": {"notes": ["Through its 8 Br, Ce shares faces with 2 Ce, and edges with 4 Cm. Through its 8 Br, Cm shares faces with 2 Cm, and edges with 4 Ce.", "The strongest bonds, judged by their lengths, form layers, and the shortest contact between those is Br–Br at 3.84 Å.", "The formation energy is relative to fcc Ce, antiferromagnetic distorted double hcp Cm and solid Br₂.", "The relaxed crystal is itself among the listed phases, one built by analogy with a form of CeNdBr₆.", "The magnetic order is undecided, since the lowest states are too close to rank with confidence.", "Its bands and formation energy have no values with spin–orbit coupling, since the further runs for that didn't find the crystal's magnetic state again. In r²SCAN+rVV10 their gaps are 0.24 eV with it and 1.06 eV without it, on their own k-mesh.", "Beside the open 4f shell of trivalent Ce, the gap in r²SCAN+rVV10 usually opens at the 4f levels, and one of this size was typically a third of HSE06's in our tests."]}, "run_times": {"relaxation_and_ground_state": ["r²SCAN+rVV10 single point, 9 runs (spin-polarised): from 59 s (8 atoms, 45 k-points, light settings) to 5.0 min (16 atoms, 20 k-points, light settings) on 4 vCPUs (Intel Xeon), summing to 19 min.", "r²SCAN+rVV10 single point, 2 runs (16 atoms, 24 k-points, spin-polarised, light settings): 40 to 44 s each on 16 vCPUs (Intel Xeon).", "r²SCAN+rVV10 relaxation, 7 runs (spin-polarised): from 38 s (8 atoms, 48 k-points, 2 steps) to 4.5 min (16 atoms, 24 k-points, 6 steps) on 16 vCPUs, summing to 18 min.", "r²SCAN+rVV10 single point with band energies, 3 runs (16 atoms, spin-polarised): from 1.7 min (80 k-points, bands at 59 k-points) to 3.7 min (16 k-points, bands at 12 k-points) on 16 vCPUs, summing to 8.3 min.", "r²SCAN+rVV10+SOC single point with band energies, 2 runs (16 atoms, 16 k-points): 30 min (bands at 12 k-points) and 61 min (with a search for the band edges over many further k-points) on 16 vCPUs (Intel Xeon).", "Together these used 33 vCPU-hours."]}}